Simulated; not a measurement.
{"material": "amorphous Si₇₂Li₂₈ oxide", "nominal_atomic_percent": {"Li": 10.85, "O": 61.24, "Si": 27.91}, "how_its_cells_were_made": "The learned potential PET-MAD-S 1.6 cooled 6 melts of about 99 atoms (starting temperature 4000 to 4500 K) at 110 to 120 K/ps, with its pressure corrected to DFT's, to 45% of their starting temperature, and then to 300 K in a few ps. VASP, in r²SCAN+rVV10 without spin, then relaxed each glass's atoms and volume at 0 K. Springs kept the hot anions from pairing. So fast a quench leaves more disorder than a real glass has, and the composition may really crystallise or unmix.", "cell": "Number 5 of 6. One cell's values scatter about the glass's.", "atoms_in_the_cell": {"Li": 12, "O": 62, "Si": 28}, "structure": {"method": "A learned potential's quench, last relaxed in r²SCAN+rVV10 by our DFT code.", "cubic_cell_side_angstrom": 10.93, "positions_angstrom": {"Li": [[9.87, 4.28, 5.06], [3.58, 9.22, 2.43], [0.2, 6.21, 3.92], [0.59, 6.73, 0.79], [1.47, 3.09, 0.21], [1.05, 2.8, 7.02], [6.73, 2.89, 9.38], [1.15, 7.94, 8.79], [6.01, 9.2, 2.43], [0.64, 5.07, 7.9], [4.01, 2.39, 2.02], [10.64, 4.57, 2.45]], "O": [[5.41, 3.53, 1.13], [4.84, 10.25, 3.39], [3.89, 5.48, 7.78], [3.55, 7.98, 7.34], [5.02, 8.3, 9.93], [2.04, 3.72, 8.38], [7.88, 4.88, 7.47], [7.03, 7.45, 0.68], [4.9, 3.97, 4.79], [10.38, 7.85, 4.91], [10.6, 0.75, 8.11], [1.41, 5.99, 2.35], [1.62, 10.85, 10.2], [4.74, 8.09, 1.61], [6.52, 10.39, 9.71], [10.66, 3.79, 0.74], [8.02, 3.66, 10.79], [10.89, 10.12, 3.76], [8.48, 9.72, 4.86], [4.52, 3.7, 9.61], [6.69, 1.72, 0.13], [0.3, 6.89, 7.39], [9.16, 8.5, 10.78], [7.55, 2.06, 2.4], [4.27, 10.74, 10.85], [4.12, 5.73, 2.94], [8.76, 0.55, 9.84], [7.41, 1.2, 4.95], [9.33, 5.69, 3.57], [3.06, 4.75, 0.68], [2.81, 1.86, 0.76], [1.04, 8.22, 10.68], [7.49, 4.51, 2.03], [9.34, 5.99, 0.3], [9.88, 4.45, 9.2], [3.48, 10.1, 5.7], [2.24, 10.11, 1.43], [1.34, 1.54, 3.56], [5.2, 5.91, 10.8], [4.3, 10.27, 8.27], [4.38, 2.94, 7.2], [2.5, 2.97, 5.44], [8.16, 0.06, 7.21], [6.08, 6.88, 7.31], [10.34, 3.83, 6.79], [10.59, 10.25, 0.98], [9.18, 8.63, 2.55], [9.71, 1.55, 3.93], [0.52, 0.6, 5.81], [7.86, 6.82, 9.2], [4.38, 6.5, 5.38], [6.6, 5.84, 4.08], [7.87, 10.41, 1.12], [6.04, 10.19, 5.81], [2.72, 3.62, 2.9], [8.44, 2.46, 8.13], [10.3, 9.33, 7.01], [0.46, 4.06, 4.13], [4.6, 1.41, 5.0], [8.12, 3.64, 4.43], [1.76, 9.91, 7.61], [8.62, 7.32, 6.75]], "Si": [[4.13, 2.81, 5.61], [0.13, 0.72, 4.23], [7.42, 0.34, 10.73], [8.19, 2.11, 3.88], [3.31, 9.57, 7.21], [9.2, 9.46, 1.14], [7.59, 6.48, 7.66], [2.8, 0.35, 0.35], [4.5, 6.71, 6.98], [7.07, 3.11, 1.18], [10.18, 7.76, 6.58], [1.67, 3.08, 4.02], [0.37, 10.59, 7.13], [7.55, 10.73, 5.74], [4.77, 10.71, 4.89], [9.7, 9.05, 4.03], [1.05, 9.7, 0.32], [8.99, 0.93, 8.3], [4.56, 4.47, 0.11], [2.76, 5.15, 2.26], [4.99, 9.89, 9.69], [3.6, 3.94, 8.25], [9.49, 4.39, 10.79], [5.02, 5.51, 4.27], [7.9, 5.02, 3.49], [9.16, 3.91, 7.83], [5.41, 7.44, 0.35], [8.32, 7.13, 10.7]]}}, "density": {"method": "The volume that VASP's r²SCAN+rVV10 gave after the learned potential's quench.", "known_error": "It was 4% from the measured density (root mean square) in 45 oxide glasses and dense films.", "g_per_cm3": 2.37}, "thermal_conductivity": {"method": "Calculated by the harmonic theory of Allen and Feldman, in r²SCAN+rVV10 without spin, by our plane-wave PAW DFT code. That relaxed the cell's atoms again at its volume, to 0.003 eV/Å, and found its force constants by perturbation theory, at 500 eV and Γ. They were interpolated to 4×4×4 wavevectors, with the long-ranged forces of the Born charges. A mode's diffusivity sums its couplings to the others by the heat flux, and we gave that sum's delta function a Gaussian's standard deviation of 1.4 meV, which is four spacings of the lower half of the modes. The modes have Bose–Einstein statistics, and the structure is frozen at every temperature. Anharmonicity, the long free paths of sound waves, any electrons' heat and a film's interfaces are left out.", "known_error": "It usually reads low, and it failed its check on films. For about 55 bulk oxide glasses at room temperature, it gave a median 0.8 of the measured value, and 0.65 to 1.1 for eight in ten. About a quarter of those were measured as diffusivities, which we multiplied by our own heat capacities. For 19 oxide and nitride films the median was 0.8 too, but that range was 0.5 to 1.6, and it predicted the changes between one laboratory's films no better than assuming none. In–Zn and In–Ga–Zn oxides read 0.45 to 0.75, and no oxide of Hf or Zr could be checked. Other temperatures are nearly unchecked, and the cold values can be much lower still, as Si₃N₄'s was at 100 K.", "at_300_k_w_per_m_k": 0.993, "along_x_y_and_z_at_300_k_w_per_m_k": [1.0, 1.01, 0.97], "by_temperature_w_per_m_k": {"100 K": 0.466, "150 K": 0.669, "200 K": 0.813, "250 K": 0.916, "300 K": 0.993, "400 K": 1.1, "500 K": 1.16, "600 K": 1.2}}, "dielectric_response": {"method": "Perturbation theory in r²SCAN+rVV10 by our DFT code, on a shifted 2×2×2 mesh, with the ions' part from the harmonic modes at Γ. One soft mode can dominate that part in a cell.", "known_error": "These weren't themselves checked against measurements. In 356 oxide cells both constants were a median 2% above those of a method in VASP, whose static constant erred by about 25% against measured oxides. That one was 1.6 to 1.8 times too high for five of nine films with much La or Zr, and only 0.4 to 0.6 of the four highest measured constants, those of Nb₂O₅, SrTa₂O₆, LaLuO₃ and a bismuth borate.", "electronic_dielectric_constant": 2.32, "static_dielectric_constant": 5.24, "mean_born_charges_e": {"Li": 1.06, "O": -1.63, "Si": 3.16}}, "run_times": ["r²SCAN+rVV10 relaxation, perturbation theory with a field and Allen–Feldman sums in our DFT code (102 atoms): 345 s on 16 vCPUs (AMD EPYC)."]}